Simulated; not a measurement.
{"formula": "Nb14WAu", "space_group": "Cmmm", "property": "orbital make-up of the electronic states", "method": {"name": "r²SCAN, with Löwdin's projections of the states", "program": "our DFT code", "known_error": "In our tests on 61 crystals, our DFT code and VASP agreed within 0.05 eV on a centre and 1 point on a share nine times in ten, but another choice of orbitals often changes a share by 10 to 60% of itself, and typically moves a centre by 0.1 eV, or by 0.3 for an early metal's d and 0.7 for a metal's p."}, "notes": ["Our DFT code projects the states on free atoms' orbitals, made orthogonal by Löwdin's method, and our own script averages over energy, so counts and shares are approximate.", "A shell's centre is the mean energy of the middle 80% of its filled states, over all its element's atoms, and its marks are the means around their 10% and 90% points. Its count includes its share of the bonds, so a formally empty shell has one too.", "Energies are from the Fermi level, and states are counted down to −12 eV, or −17 for Nb 4d and W 5d. A shell may have gaps between its marks, so its centre is a mean and needn't be a level. Weight in a distant band can pull a mark far out, and the centre too.", "Densities of states are of both spins, and are converged to about 5%, except beside narrow peaks and in dips. Those at the Fermi level are averaged over about 0.1 eV, so beside a steep edge they take in its tail.", "The rest of the states lies in shells that aren't named, such as most elements' outer s, or in no orbital, as between the atoms. Most metals' empty p shells aren't projected on, so their neighbours' counts and shares take in part of that weight.", "These states are calculated without spin–orbit coupling, which would split Au 5d and W 5d."], "values": {"filled_shells": {"Nb 4d": {"electrons_per_atom": 4.2, "centre_eV": -1.76, "lower_mark_eV": -3.5, "upper_mark_eV": -0.4}, "W 5d": {"electrons_per_atom": 5.0, "centre_eV": -1.96, "lower_mark_eV": -3.6, "upper_mark_eV": -0.6}, "Au 5d": {"electrons_per_atom": 9.4, "centre_eV": -5.67, "lower_mark_eV": -5.9, "upper_mark_eV": -4.1}}, "states_at_the_fermi_level_per_eV_per_atom": 0.91, "mean_states_per_eV_per_atom_in_ranges_from_the_fermi_level": {"−1.5 to 0 eV": 1.31, "−0.3 to 0 eV": 1.1, "0 to 0.3 eV": 0.81, "0 to 1.5 eV": 0.64}, "shares_at_the_fermi_level_percent": {"Nb 4d": 81, "W 5d": 3, "Au 5d": 1, "the rest": 15}, "states_at_the_fermi_level_per_eV_per_atom_of_its_element": {"Nb 4d": 0.84, "W 5d": 0.43, "Au 5d": 0.17}}, "structure": {"cell": {"a": 6.592, "b": 9.441, "c": 9.126}, "sites": [["Nb", "2a", 0, 0, 0], ["Nb", "2b", 0.5, 0, 0], ["Nb", "4e", 0.25, 0.25, 0], ["Nb", "4f", 0.25, 0.25, 0.5], ["Nb", "8n", 0, 0.2485, 0.2532], ["Nb", "8o", 0.2599, 0, 0.2501], ["W", "2c", 0.5, 0, 0.5], ["Au", "2d", 0, 0, 0.5]], "relaxed_in": "r²SCAN", "starting_structure": "a calculated one from the Alexandria database"}, "ground_state": {"method": "r²SCAN", "program": "our DFT code", "energy_above_hull_meV_per_atom": 15, "magnetic_order": "none"}, "notes_on_the_results": {"notes": ["Within 1.5 eV of the Fermi level the density of states, per eV and atom and averaged over about 0.1 eV, is highest (1.50) at −0.40 eV. It stays above half of that from −2.08 to +0.42 eV, which reaches beyond those 1.5 eV. Within 1.5 eV of the Fermi level it is lowest (0.43) at +1.25 eV."]}, "run_times": {"this_property": ["Our DFT code, r²SCAN single point with density of states (16 atoms, 196 k-points, 1,152-point k-mesh for the density of states): 43 s on 16 vCPUs (AMD EPYC)."]}}